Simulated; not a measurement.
{"conductor": "W (bcc)", "space_group": "Im-3m (229)", "shape": "a free-standing wire along [111]", "atoms_in_the_bare_cut's_repeat": "W37", "nominal_diameter_nm_at_r²SCAN's_lattice": 1.65, "series": ["The wires of W (bcc) along [111]"], "about": "The ballistic conductance counts the channels that are open along the current, with the atoms at rest. It's the most that this perfect periodic structure could pass, with ideal contacts, and isn't a resistivity: a real line conducts far less once it's longer than a mean free path, and roughness can scatter its surface's states most.", "method": "Plane-wave PAW DFT in VASP, in r²SCAN, PBEsol and RPBE, at 450 eV, with the datasets W_sv, about 11 Å of vacuum and no dipole correction. The structure is r²SCAN's, and in PBEsol and RPBE it's scaled evenly to that method's own bulk volume, without being relaxed again. The self-consistent run, which gives the work function, has a Gaussian smearing of 0.06 eV, and k-points that span 60 Å or more. In its fixed potential we took the bands and their slopes at 69 k-points in r²SCAN, on a mesh that is 3 times as fine near the Fermi level. Our own script then continued each level linearly across its cell of that mesh, found the chemical potential at 300 K, and averaged the number of open channels over the electrons' energies. The bulk's values are calculated likewise, along the same direction. The nominal diameter and cross-section are those of a cylinder that holds the conductor's atoms at the bulk's mean volume for an atom. The excess energy is at 0 K, over as much of the bulk crystal as its atoms make. 1 fΩ m² is 10⁻¹⁵ Ω m², and one quantum is 77.5 µS.", "structure_found_by": "Of the round cuts of about this diameter through the crystal, we took the one that breaks the fewest bonds for its girth, by a count of bonds and not by DFT. It keeps r²SCAN's bulk lattice along its axis, in the shortest repeat. PBEsol relaxed all its atoms, both as cut and from a shaken start with no symmetry. The shaken one ended no lower, to within 10 meV, so r²SCAN then relaxed the other. Longer repeats and other packings weren't searched, so it needn't be the lowest form, and a real wire might reconstruct or break up. r²SCAN's relaxation has 0.1 eV of smearing, and k-points that span 40 Å or more. With those it also tried a start with parallel moments and one with mixed signs. No moment of 0.1 μB stayed that lowers the cell by 3 meV, so the final runs start with no spin.", "tests": "Our sums gave free electrons' exact conductance within 1% in one, two and three dimensions, but they can miscount at a node or a small gap, usually upwards, unless the mesh there is very fine. Several metals' bulk conductances are within about 1% of those that a second code, our DFT code, gave by another method, and CoSi's and CuAl2's within 3%. A finer mesh moved most tested bulks' by at most about 1%. In six wires, of Cu, Ru, Mo, NiAl, CoSi and NbAs, a cutoff of 600 eV, 5 Å more vacuum or denser k-points in the self-consistent run moved r²SCAN's conductance by at most 1.3%, its excess energy by 0.2% and its work function by 0.09 eV (2%). Two other settings matter more. ", "lab_check": "The conductance hasn't been checked against measurements. The work functions missed our check, on 24 clean faces of ten elements, in films of 1.5 nm or more, against Derry, Kern and Worth's recommended values (as arXiv:1902.07811 quotes them). On average r²SCAN's were 0.28 eV (5.9%) off, PBEsol's 0.20 eV (4.2%) and RPBE's 0.41 eV (8.7%), mostly too low, where our mark was 5%. Their changes between faces were 38 to 43% off, against a mark of 35%, though about 89% had the right sign.", "results": {"r²SCAN": {"ballistic_conductance_along": {"[111]": {"in_quanta_of_2e2_over_h": 27.7, "per_area_of_the_cross_section_per_fOhm_m2": 0.999, "the_bulk's_per_fOhm_m2": 0.834, "over_the_bulk's": 1.2, "quanta_with_the_chemical_potential_shifted_by_eV": {"-0.2": 22.9, "-0.1": 25.8, "+0.1": 30.7, "+0.2": 31.9}, "conductivity_over_the_bulk's_if_all_states_had_one_lifetime": 0.806}}, "density_of_states_at_the_chemical_potential_per_eV_and_atom_of_the_conductor": 0.608, "the_bulk's_density_of_states": 0.37, "work_function_eV": 4.67, "excess_energy_eV_per_atom": 0.892, "excess_energy_per_nominal_surface_J_m2": 3.7}, "PBEsol": {"lengths_scaled_by": 0.9949, "ballistic_conductance_along": {"[111]": {"in_quanta_of_2e2_over_h": 29.4, "per_area_of_the_cross_section_per_fOhm_m2": 1.07, "the_bulk's_per_fOhm_m2": 0.953, "over_the_bulk's": 1.12, "quanta_with_the_chemical_potential_shifted_by_eV": {"-0.2": 25.9, "-0.1": 27.1, "+0.1": 31.2, "+0.2": 32.9}, "conductivity_over_the_bulk's_if_all_states_had_one_lifetime": 0.766}}, "density_of_states_at_the_chemical_potential_per_eV_and_atom_of_the_conductor": 0.646, "the_bulk's_density_of_states": 0.442, "work_function_eV": 4.7, "excess_energy_eV_per_atom": 0.897, "excess_energy_per_nominal_surface_J_m2": 3.76}, "RPBE": {"lengths_scaled_by": 1.008, "ballistic_conductance_along": {"[111]": {"in_quanta_of_2e2_over_h": 28.7, "per_area_of_the_cross_section_per_fOhm_m2": 1.02, "the_bulk's_per_fOhm_m2": 0.862, "over_the_bulk's": 1.18, "quanta_with_the_chemical_potential_shifted_by_eV": {"-0.2": 24.3, "-0.1": 26.2, "+0.1": 31.1, "+0.2": 32.7}, "conductivity_over_the_bulk's_if_all_states_had_one_lifetime": 0.788}}, "density_of_states_at_the_chemical_potential_per_eV_and_atom_of_the_conductor": 0.668, "the_bulk's_density_of_states": 0.428, "work_function_eV": 4.48, "excess_energy_eV_per_atom": 0.795, "excess_energy_per_nominal_surface_J_m2": 3.25}}, "agreement_on_the_conductance_per_area": {"[111]": {"range_across_methods_as_percent_of_their_mean": 7, "it_is": "above the bulk's in every method"}}, "inside_the_wire": {"about": "In r²SCAN. The shares of the conductance along [111] weigh each state by its projections on the atoms' spheres, which favour d orbitals.", "a_bond_joins_atoms_of_the_ideal_cut_within_A": 3.3, "percent_of_the_bulk's_bonds_lost": 16, "mean_change_in_a_bond's_length_percent": -1.2, "widest_distance_across_between_nuclei_A": 15.1, "percent_of_atoms_that_lost_a_bond": 49, "percent_of_the_conductance_on_those": 68}, "structure_in_r²SCAN": {"repeat_A": [[2.7477, 0.0, 0.0]], "currents'_directions": {"[111]": [1.0, 0.0, 0.0]}, "atoms_A": [["W", 0.0, 6.625, 11.475], ["W", 1.824, 7.905, 13.691], ["W", 0.923, 5.345, 9.258], ["W", 0.924, 9.184, 11.475], ["W", 1.824, 7.905, 9.258], ["W", 1.824, 4.066, 11.475], ["W", 0.924, 5.345, 13.691], ["W", 0.0, 10.509, 13.717], ["W", 0.0, 6.625, 15.96], ["W", 0.0, 6.625, 6.99], ["W", 0.0, 2.741, 9.232], ["W", 0.0, 10.509, 9.232], ["W", 0.0, 2.741, 13.717], ["W", 0.933, 9.198, 15.931], ["W", 0.933, 1.479, 11.475], ["W", 1.815, 4.052, 7.018], ["W", 1.815, 11.771, 11.475], ["W", 0.933, 9.198, 7.018], ["W", 1.815, 4.052, 15.931], ["W", 1.889, 11.755, 15.888], ["W", 0.858, 13.012, 13.711], ["W", 0.858, 1.495, 7.061], ["W", 1.889, 7.882, 18.124], ["W", 0.858, 13.012, 9.239], ["W", 0.858, 5.368, 18.124], ["W", 1.889, 11.755, 7.061], ["W", 1.889, 7.882, 4.825], ["W", 1.889, 0.238, 13.711], ["W", 0.858, 5.368, 4.825], ["W", 1.889, 0.238, 9.239], ["W", 0.858, 1.495, 15.888], ["W", 0.078, 10.392, 17.999], ["W", -0.078, 14.159, 11.475], ["W", 0.078, -0.909, 11.475], ["W", -0.078, 2.858, 4.95], ["W", -0.078, 2.858, 17.999], ["W", 0.078, 10.392, 4.95]]}, "run_times": ["r²SCAN relaxation of a bulk crystal, in VASP, 2 runs (1 atoms): 13 to 32 s each on 16 vCPUs (AMD EPYC, Intel Xeon).", "r²SCAN bands of a bulk crystal, in VASP (1 atoms): 272 s on 16 vCPUs (AMD EPYC).", "PBEsol relaxation of a bulk crystal, in VASP, 2 runs (1 atoms): 5 to 12 s each on 16 vCPUs (AMD EPYC).", "PBEsol bands of a bulk crystal, in VASP (1 atoms): 67 s on 16 vCPUs (Intel Xeon).", "RPBE relaxation of a bulk crystal, in VASP, 2 runs (1 atoms): 11 to 16 s each on 16 vCPUs (AMD EPYC, Intel Xeon).", "RPBE bands of a bulk crystal, in VASP (1 atoms): 48 s on 16 vCPUs (Intel Xeon).", "PBEsol relaxation of a wire, in VASP, 2 runs (37 atoms): 1,701 to 1,728 s each on 32 vCPUs (AMD EPYC, Intel Xeon).", "r²SCAN relaxation of a wire, in VASP (37 atoms): 1,845 s on 32 vCPUs (AMD EPYC).", "r²SCAN single point of a wire, in VASP, 2 runs (37 atoms): 2,410 to 2,705 s each on 32 vCPUs (AMD EPYC).", "r²SCAN bands of a wire, in VASP (37 atoms): 7,360 s on 32 vCPUs (AMD EPYC).", "r²SCAN single point of a bulk crystal, in VASP (1 atoms): 38 s on 16 vCPUs (Intel Xeon).", "PBEsol bands of a wire, in VASP (37 atoms): 5,361 s on 32 vCPUs (AMD EPYC).", "PBEsol single point of a bulk crystal, in VASP (1 atoms): 21 s on 16 vCPUs (Intel Xeon).", "RPBE bands of a wire, in VASP (37 atoms): 5,840 s on 32 vCPUs (AMD EPYC).", "RPBE single point of a bulk crystal, in VASP (1 atoms): 18 s on 16 vCPUs (Intel Xeon)."]}